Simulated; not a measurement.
{"material": "amorphous Ta₇₄Mg₁₉Al₇ oxide", "nominal_atomic_percent": {"Al": 2.23, "Mg": 6.04, "O": 68.2, "Ta": 23.53}, "how_its_cells_were_made": "The learned potential PET-MAD-S 1.6 cooled 6 melts of about 101 atoms (starting temperature 3800 to 4300 K) at 84 to 94 K/ps, with its pressure corrected to DFT's, to 45% of their starting temperature, and then to 300 K in a few ps. VASP, in r²SCAN+rVV10 without spin, then relaxed each glass's atoms and volume at 0 K. Springs kept the hot anions from pairing. So fast a quench leaves more disorder than a real glass has, and the composition may really crystallise or unmix.", "cell": "Number 4 of 6. One cell's values scatter about the glass's.", "atoms_in_the_cell": {"Al": 2, "Mg": 6, "O": 69, "Ta": 24}, "structure": {"method": "A learned potential's quench, last relaxed in r²SCAN+rVV10 by our DFT code.", "cubic_cell_side_angstrom": 10.834, "positions_angstrom": {"Al": [[10.67, 9.82, 7.43], [1.17, 4.99, 9.7]], "Mg": [[3.98, 5.0, 10.31], [10.31, 5.39, 1.09], [2.8, 2.41, 8.1], [9.12, 8.18, 2.02], [1.81, 0.05, 2.67], [2.4, 7.59, 8.11]], "O": [[1.83, 6.04, 2.51], [2.4, 3.69, 9.57], [1.92, 8.27, 9.89], [3.91, 3.69, 3.76], [6.9, 4.45, 2.83], [3.93, 3.22, 6.52], [3.06, 0.24, 4.21], [10.53, 6.55, 5.68], [9.36, 3.15, 2.37], [8.92, 8.38, 4.04], [7.82, 0.12, 5.28], [4.19, 7.06, 7.59], [5.3, 9.89, 2.37], [0.07, 10.16, 9.24], [1.07, 3.08, 6.99], [10.22, 3.9, 4.9], [9.83, 4.5, 7.47], [3.16, 1.26, 1.64], [5.22, 5.5, 5.62], [3.35, 8.17, 1.9], [2.89, 0.94, 6.61], [9.23, 1.92, 6.72], [5.05, 6.69, 10.49], [1.37, 8.93, 7.06], [5.84, 3.75, 0.36], [4.71, 5.84, 2.46], [2.04, 5.1, 5.27], [8.89, 10.32, 7.89], [9.5, 1.07, 0.18], [5.55, 2.04, 2.54], [10.29, 5.42, 9.92], [9.95, 10.1, 2.47], [7.82, 0.81, 2.45], [10.82, 7.43, 1.19], [7.62, 2.87, 4.6], [1.62, 2.3, 4.51], [4.66, 1.63, 8.97], [6.61, 2.57, 7.37], [6.85, 7.81, 6.53], [2.25, 6.02, 10.71], [3.26, 9.95, 8.45], [9.18, 5.87, 2.55], [3.92, 9.1, 5.95], [3.96, 10.4, 10.74], [7.6, 1.03, 9.14], [1.55, 9.73, 1.02], [0.76, 1.55, 1.75], [9.77, 9.01, 6.12], [3.71, 7.21, 4.34], [0.35, 0.25, 6.2], [10.04, 1.12, 4.1], [1.08, 9.55, 4.25], [8.49, 9.15, 0.06], [5.26, 1.37, 4.95], [6.13, 9.24, 9.59], [1.39, 5.82, 8.05], [6.12, 1.17, 0.13], [0.71, 3.93, 0.62], [7.11, 5.24, 7.56], [5.1, 4.16, 8.84], [7.86, 6.46, 10.14], [8.11, 5.77, 5.04], [3.46, 3.76, 1.12], [1.87, 1.27, 9.93], [5.95, 8.2, 4.27], [9.04, 7.04, 7.75], [5.99, 10.7, 7.28], [6.71, 7.73, 1.64], [7.92, 3.7, 9.54]], "Ta": [[1.81, 7.53, 0.95], [8.64, 7.39, 5.89], [5.06, 7.43, 6.01], [2.01, 2.64, 0.54], [9.7, 1.34, 2.1], [0.51, 5.14, 6.49], [5.25, 3.95, 2.16], [10.07, 9.96, 4.42], [8.64, 4.54, 3.69], [5.64, 4.24, 7.04], [5.09, 7.89, 2.73], [6.92, 1.31, 4.03], [6.37, 2.68, 9.66], [0.04, 2.23, 5.67], [3.05, 5.55, 3.78], [7.72, 0.89, 7.11], [9.02, 10.55, 9.86], [6.55, 7.66, 10.58], [2.39, 10.09, 5.81], [3.46, 2.08, 5.02], [4.97, 10.58, 8.83], [2.04, 10.18, 10.13], [8.73, 5.38, 8.72], [4.87, 0.54, 1.38]]}}, "density": {"method": "The volume that VASP's r²SCAN+rVV10 gave after the learned potential's quench.", "known_error": "It was 4% from the measured density (root mean square) in 45 oxide glasses and dense films.", "g_per_cm3": 7.37}, "thermal_conductivity": {"method": "Calculated by the harmonic theory of Allen and Feldman, in r²SCAN+rVV10 without spin, by our plane-wave PAW DFT code. That relaxed the cell's atoms again at its volume, to 0.003 eV/Å, and found its force constants by perturbation theory, at 500 eV and Γ. They were interpolated to 4×4×4 wavevectors, with the long-ranged forces of the Born charges. A mode's diffusivity sums its couplings to the others by the heat flux, and we gave that sum's delta function a Gaussian's standard deviation of 1.1 meV, which is four spacings of the lower half of the modes. The modes have Bose–Einstein statistics, and the structure is frozen at every temperature. Anharmonicity, the long free paths of sound waves, any electrons' heat and a film's interfaces are left out.", "known_error": "It usually reads low, and it failed its check on films. For about 55 bulk oxide glasses at room temperature, it gave a median 0.8 of the measured value, and 0.65 to 1.1 for eight in ten. About a quarter of those were measured as diffusivities, which we multiplied by our own heat capacities. For 19 oxide and nitride films the median was 0.8 too, but that range was 0.5 to 1.6, and it predicted the changes between one laboratory's films no better than assuming none. In–Zn and In–Ga–Zn oxides read 0.45 to 0.75, and no oxide of Hf or Zr could be checked. Other temperatures are nearly unchecked, and the cold values can be much lower still, as Si₃N₄'s was at 100 K.", "at_300_k_w_per_m_k": 0.771, "along_x_y_and_z_at_300_k_w_per_m_k": [0.834, 0.719, 0.759], "by_temperature_w_per_m_k": {"100 K": 0.384, "150 K": 0.529, "200 K": 0.635, "250 K": 0.713, "300 K": 0.771, "400 K": 0.847, "500 K": 0.892, "600 K": 0.919}}, "dielectric_response": {"method": "Perturbation theory in r²SCAN+rVV10 by our DFT code, on a shifted 2×2×2 mesh, with the ions' part from the harmonic modes at Γ. One soft mode can dominate that part in a cell.", "known_error": "These weren't themselves checked against measurements. In 356 oxide cells both constants were a median 2% above those of a method in VASP, whose static constant erred by about 25% against measured oxides. That one was 1.6 to 1.8 times too high for five of nine films with much La or Zr, and only 0.4 to 0.6 of the four highest measured constants, those of Nb₂O₅, SrTa₂O₆, LaLuO₃ and a bismuth borate.", "electronic_dielectric_constant": 4.24, "static_dielectric_constant": 21.2, "mean_born_charges_e": {"Al": 3.25, "Mg": 2.44, "O": -2.4, "Ta": 6.03}}, "run_times": ["r²SCAN+rVV10 relaxation, perturbation theory with a field and Allen–Feldman sums in our DFT code (101 atoms): 576 s on 16 vCPUs (AMD EPYC)."]}